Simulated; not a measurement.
{"formula": "KTaO3", "space_group": "Pm-3m", "property": "the optical frequencies, with the atoms that move in each", "method": {"name": "lattice dynamics at Γ, starting from the crystal as relaxed in vdW-DF-cx", "program": "VASP 6.6.1", "run_in": "vdW-DF-cx", "as_run": ["VASP calculated the vibrations at Γ from displacements in vdW-DF-cx, for the relaxed crystal."], "in_general": "The harmonic frequencies at the zone centre of the primitive cell are calculated in the ground state's own method and magnetic order, for a metal or an insulator. They leave out the longitudinal shift, anharmonicity and the rest of the zone, so they can't show that a crystal is stable. Against 15 or more crystals' measurements, r²SCAN's and HSE06's highest frequency was typically 2 or 3% off, more if soft. Our DFT code gives the force constants, or VASP the forces on displaced atoms, from which our own scripts take them. The scripts impose the crystal's symmetry and the acoustic sum rule, and find the modes."}, "notes": ["VASP calculated the vibrations at Γ from displacements in vdW-DF-cx, for the relaxed crystal."], "values": {"lowest_optical_vibration_at_Γ_in_cm⁻¹": 76, "highest_vibration_at_Γ_without_the_longitudinal_shift_in_cm⁻¹": 532}, "structure": {"cell": {"a": 3.994}, "sites": [["K", "1a", 0, 0, 0], ["Ta", "1b", 0.5, 0.5, 0.5], ["O", "3c", 0, 0.5, 0.5]], "relaxed_in": "vdW-DF-cx", "starting_structure": "a measured one from the Crystallography Open Database"}, "notes_on_the_results": {"notes": ["Optical vibrations at Γ in cm⁻¹, each with the element that has the largest share of its kinetic energy: 76 (×3, 67% O), 186 (×3, 80% K), 260 (×3, 100% O), 532 (×3, 100% O). In a polar crystal these are the transverse frequencies.", "Each element's frequency in cm⁻¹, if one of its atoms moved in every primitive cell, all in step, with the other atoms held, as a root mean square over sites and directions: K 168, Ta 57 and O 346. That leaves out the forces between an atom and its own copies, the nearest 4.0 Å away, so an atom that moved alone could be far faster. The root mean square of all the frequencies at Γ, with the three acoustic ones as zero, is 280 cm⁻¹."]}, "run_times": {"this_calculation": ["VASP, vdW-DF-cx forces in one displaced cell for Γ phonons, 4 runs (5 atoms, 256 k-points): 42 to 58 s each on 16 vCPUs, summing to 3.3 min."]}}